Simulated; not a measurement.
{"formula": "Ba6Mg15In8", "space_group": "Fm-3m", "property": "plasma frequency and Fermi velocity", "method": {"name": "r²SCAN", "program": "The DFT code and BoltzTraP2 26.3.1", "known_error": "In our tests on 28 metals, its plasma frequencies missed the measured ones by 13% in the median and were mostly too high, most of all in the magnets Fe and FeSn, at 1.7 and 2.6 times the measured."}, "notes": ["BoltzTraP2 interpolated the bands from 455 irreducible k-points. The sums over the Fermi surface are at 300 K, without spin–orbit coupling. The plasma frequency is Drude's, unscreened. All electrons are taken to have one mean free path λ, which isn't calculated. Correlations that make electrons heavier are left out."], "structure": {"cell": {"a": 15.281}, "sites": [["Ba", "24e", 0.2655, 0, 0], ["Mg", "4a", 0, 0, 0], ["Mg", "24d", 0, 0.25, 0.25], ["Mg", "32f", 0.3246, 0.3246, 0.3246], ["In", "32f", 0.1321, 0.1321, 0.1321]], "relaxed_in": "r²SCAN", "starting_structure": "a calculated one from the Alexandria database"}, "values": {"plasma_frequency_eV": 2.91, "rms_fermi_velocity_1e5_m_per_s": 4.52, "resistivity_times_mean_free_path_1e-16_ohm_m2": 27.8}, "ground_state": {"method": "r²SCAN", "program": "dft", "energy_above_hull_meV_per_atom": 94, "magnetic_order": "none"}, "notes_on_the_results": {"notes": ["On their own k-mesh, these sums have 0.49 states per eV and atom at the Fermi level."]}, "run_times": {"this_property": ["r²SCAN single point with band energies, 11 runs (29 atoms, 4×4×4 k-mesh): from 20 s (bands at 10 k-points) to 4.3 min (bands at 455 k-points) on 16 vCPUs, summing to 18 min.", "BoltzTraP2, band interpolation and Boltzmann transport, 6 runs (29 atoms): from 2 s (11 bands, 16 irreducible k-points) to 12 s (11 bands, 455 irreducible k-points) on 4 vCPUs (AMD EPYC), summing to 29 s.", "Together these used 4.8 vCPU-hours."]}}